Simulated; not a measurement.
{"formula": "Sc5Zn2Te", "space_group": "I4/mcm", "property": "magnetic moments under pressure", "method": {"name": "r²SCAN, from cells of slightly less and more volume with the shape and atoms relaxed, at 0 K", "program": "dft", "known_error": "In our tests of r²SCAN on three strongly magnetic metals, the net moment's fall with pressure was within 12% of the measured one in two of them, but three times too small in YFe₂, and in 29 crystals whose d ln m/d ln V was 1 or more, another meta-GGA found no magnetic order in half, and typically differed by a factor of two in the rest."}, "notes": ["The values leave out spin–orbit coupling."], "caution": "The crystal's structure or ground state is in some doubt; see the notes after the results.", "structure": {"cell": {"a": 7.576, "c": 11.838}, "sites": [["Sc", "4c", 0, 0, 0], ["Sc", "16l", 0.1542, 0.6542, 0.1431], ["Zn", "8h", 0.3608, 0.8608, 0], ["Te", "4a", 0, 0, 0.25]], "relaxed_in": "r²SCAN", "starting_structure": "a calculated one from the Alexandria database"}, "values": {"log_moment_slope_with_log_volume": 0.43, "hydrostatic_bulk_modulus_GPa": 71.5}, "ground_state": {"method": "r²SCAN", "program": "dft", "energy_above_hull_meV_per_atom": 23, "magnetic_order": "ferromagnetic"}, "notes_on_the_results": {"notes": ["With 2% less and more volume (steps of 0.02 in ln V), and the shape and atoms relaxed, in the same magnetic order, the pressure changes by +1.49 and −1.37 GPa, which is a bulk modulus of 71.5 GPa. Each 1% of volume changes a by 0.33% and c by 0.35%.", "The integral of the spin density's size, which is 0.22 μB per atom, changes by −0.87% when squeezed and by +0.84% when stretched, so d ln m/d ln V is 0.43. The net moment changes by −0.003 and +0.003 μB per formula unit.", "The remaining notes are on the crystal's structure and ground state.", "DFT often gives a metal weak moments that the real one lacks, so this one's may not be real."]}, "run_times": {"this_property": ["r²SCAN relaxation in a fixed cell, 5 runs (16 atoms, 7×7×7 k-mesh, spin-polarised): from 56 s (1 step) to 90 s (3 steps) on 16 vCPUs (Intel Xeon), summing to 6.2 min."]}}